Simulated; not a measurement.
{"title": "On CuCl₂(001), Hacac hands one acac to one Cu atom, and leaves with one of the surface's halogen atoms", "sort": "barrier of a ligand exchange", "process": "A model of a step in thermal atomic layer etching. Materials and reagents are varied systematically, so this pair needn't be a known or workable etch.", "equation": "Cl* + Hacac → acac* + HCl", "notation": "A star marks what is bound to the surface. Each gas is the one written molecule, though some would condense or form dimers, as those of Al and Ga do strongly. acac is acetylacetonate.", "surface": "CuCl₂(001). The reacting atom is one of the top Cu atoms, chosen for its low coordination. It starts with 4 Cl as neighbours, of which no Cl is terminal. Only paths that hand the ligand to that atom were searched.", "series": [{"series": "On chlorides, heavier halides and chlorinated surfaces, Hacac hands one acac to a metal atom, and leaves with one of the surface's halogen atoms", "what_changes": "the surface", "here": "CuCl₂(001)"}, {"series": "On CuCl₂(001), HL hands one L to one Cu atom, and leaves with one of the surface's halogen atoms", "what_changes": "the ligand L", "here": "acac"}], "method": {"slab": "The slab was cut from the crystal, at r²SCAN+rVV10's lattice, as a stoichiometric and nonpolar one whose ending the learned potential PET-MAD chose. Both its sides were relaxed in r²SCAN+rVV10 before its lowest atoms were held. Its ions start in high spin, all parallel. The searches for lower electronic states keep that order, and no Hubbard U is used. For this record DFT relaxed all but the 30 held atoms of the slab's 90 (Cu₃₀Cl₆₀), in a periodic cell of 13.04 by 13.04 Å at 101° (1.67 nm²) that is 27.5 Å high.", "dft": "Plane-wave PAW DFT, with a cutoff of 540 eV (around which the plane waves fade out), the Γ point alone, Gaussian smearing of 0.02 eV and a dipole correction. Each gas is one molecule in a box, at the same cutoff. Structures were converged on r²SCAN+rVV10's own forces, to 0.03 eV/Å unless a doubt says otherwise, by our optimiser, in which a learned potential only chooses the next point. Each energy is then a single point with a search for lower electronic states, magnetic ones included. The values in HSE06-D3(BJ), rev-vdW-DF2 and RPBE are such single points on r²SCAN+rVV10's structures, and not those methods' own minima or saddles. RPBE has no dispersion term, so can put a state that dispersion binds, as it does a large adsorbed molecule, far too high.", "search": "Paths were searched with the potential PET-MAD (PET-MAD-S 1.6, learned from r²SCAN without spin), with D3(BJ) added. From 32 choices of reacting atoms it relaxed 315 poses with the bonds half made, tried to climb from 56 of them to saddles, and drove the bonds from 30 other starts, and found 21 paths, repeats included. The choices were of these sorts: H goes to a bridging Cl of the same Cu atom; H goes to a bridging Cl that isn't bonded to that Cu atom. 6 of the lowest paths were then tried in the DFT run that was kept. The record gives one that runs downhill from the gas if there is one, and otherwise the lowest, preferring those without side reactions. Each saddle has a negative curvature in DFT, and was followed down on both sides. A lower path, or another reaction altogether, may exist. Any barrier between the gas and the path's start wasn't searched for in DFT. Where a path's products lie above its saddle, it was ranked mostly by their energy in the potential. The potential also searched for deeper bound states, from about 30 starts in which the ligand had already passed. By the potential, none was deep enough for its rise to the products to exceed the path's largest.", "zero_point_terms": "They are harmonic, from the vibrations of 13 atoms at and around the reacting bonds, with all the others held. None is given for a value whose free molecule isn't wholly among those atoms.", "warnings": "The optimiser's points go through the program's interface for dynamics, which can warn of a trajectory's energy whenever the search jumps to an unrelated structure. A real change of electronic state at a given structure shows against its single point, and is then listed as a doubt."}, "known_errors": ["This sort missed our check against the temperatures at which chlorosilanes begin to exchange Cl for F on fluoride powders, which tests only an order. Over 14 cases, the path's highest point over the free reagent in r²SCAN+rVV10 put 16 of 22 like pairs (73%) in the measured order, where the mark was 75% and chance gives 50%. No other reagent or sort of surface was tested. Si(CH₃)₄, which doesn't react, lay above SiCl₄ on 5 of the 5 fluorides that have both values, where the mark was 5 of 6. No single step's measured barrier was found.", "A search with twice the effort and another seed led DFT to a highest saddle or a product over 0.1 eV lower in 8 of 28 repeated cases (by up to 1.19 eV), and to another sort of outcome in 3. On bare oxides alone, it found a lower one in 4 of 7. A finer k-mesh changed 14 cases' energies by 0.003 eV on average (0.4% of their mean size), and by at most 0.01.", "Molecules and crystals passed our check of the changes between like cases, against measured or tabulated enthalpies, which include the vibrations that these energies lack. r²SCAN+rVV10's mean errors, with their shares of the enthalpies' mean size, were 0.17 eV (5%) for 19 sublimations of halides, 0.10 eV (9%) for 13 gaseous dimers and adducts, 0.31 eV (33%) for 9 gas reactions that each exchange two to four F for Cl (half of it from InF₃ alone) and 0.33 eV (35%) for 4 reactions that form gaseous acetylacetonates. In the first two groups its values mostly lie above the enthalpies. On r²SCAN+rVV10's structures the four shares were 4, 8, 50 and 52% in HSE06-D3(BJ); 11, 10, 39 and 46% in rev-vdW-DF2; 43, 42, 41 and 53% in RPBE; 4, 5, 35 and 24% in ωB97M-V.", "Energies are electronic ones, extrapolated to no smearing, with no zero-point, thermal or entropy terms and no spin–orbit coupling. They hold for this slab and coverage, and the slab's size wasn't varied for this case."], "doubts": ["Some of these results are doubtful; see the notes after them."], "reacting_bonds": {"site_and_mechanism": "H goes to a bridging Cl of the same Cu atom", "bonds_to_form": ["O92–Cu22", "H91–Cl81"], "bonds_to_break": ["H91–O98"], "bonds_free_to_break_or_stay": ["Cl81–Cu22", "Cl81–Cu25"]}, "outcome": "One saddle was found on the path.", "values": [{"quantity": "barrier", "definition": "The energy of the saddle less that of the adsorbed complex. The path itself starts 0.96 eV above the latter, and no barrier between those two was calculated.", "eV": {"r²SCAN+rVV10": 1.86, "HSE06-D3(BJ)": 2.06, "rev-vdW-DF2": 1.63, "RPBE": 1.7}, "agreement": "The slab's 3 methods with dispersion span 0.43 eV, or 23% of r²SCAN+rVV10's value.", "zero_point_term_to_add_eV": {"r²SCAN+rVV10": -0.14}}, {"quantity": "saddle's energy from the gas", "definition": "The energy of the saddle less that of the reactants apart. It's negative where the saddle lies below the gas's level.", "eV": {"r²SCAN+rVV10": 1.4, "HSE06-D3(BJ)": 1.58, "rev-vdW-DF2": 1.15, "RPBE": 1.92}, "agreement": "The slab's 3 methods with dispersion agree on the sign, and span 0.43 eV, or 31% of r²SCAN+rVV10's value. RPBE, without dispersion, has the same sign as r²SCAN+rVV10."}, {"quantity": "reverse barrier", "definition": "The energy of the saddle less that of the path's end.", "eV": {"r²SCAN+rVV10": 0.04, "HSE06-D3(BJ)": 0.04, "rev-vdW-DF2": 0.17, "RPBE": 0.16}, "agreement": "The slab's 3 methods with dispersion span 0.13 eV.", "zero_point_term_to_add_eV": {"r²SCAN+rVV10": -0.04}}, {"quantity": "largest rise", "definition": "Each method's own largest rise from one state to a later one, between the reactants and the products, among the states that it calculated. In r²SCAN+rVV10 it's from the adsorbed complex to the saddle.", "eV": {"r²SCAN+rVV10": 1.86, "HSE06-D3(BJ)": 2.06, "rev-vdW-DF2": 1.63, "RPBE": 1.92}, "agreement": "The slab's 3 methods with dispersion span 0.43 eV, or 23% of r²SCAN+rVV10's value.", "zero_point_term_to_add_eV": {"r²SCAN+rVV10": -0.14}}, {"quantity": "adsorption energy", "definition": "The energy of the adsorbed complex less that of the reactants apart. It's negative where the gas binds, before it reacts. Only places near the reacting sites were searched.", "eV": {"r²SCAN+rVV10": -0.46, "HSE06-D3(BJ)": -0.48, "rev-vdW-DF2": -0.48, "RPBE": 0.22}, "agreement": "The slab's 3 methods with dispersion agree on the sign, and span 0.02 eV, or 4% of r²SCAN+rVV10's value. RPBE, without dispersion, has the opposite sign to r²SCAN+rVV10."}, {"quantity": "reaction energy", "definition": "The energy of the products apart less that of the reactants apart. It's negative where the step releases energy. The surface after was relaxed from this path's end, and may not be in its lowest form.", "eV": {"r²SCAN+rVV10": 1.16, "HSE06-D3(BJ)": 1.28, "rev-vdW-DF2": 0.71, "RPBE": 1.22}, "agreement": "The slab's 3 methods with dispersion agree on the sign, and span 0.57 eV, or 49% of r²SCAN+rVV10's value. RPBE, without dispersion, has the same sign as r²SCAN+rVV10."}, {"quantity": "reaction energy before anything leaves", "definition": "The energy of the path's end less that of the reactants apart.", "eV": {"r²SCAN+rVV10": 1.36, "HSE06-D3(BJ)": 1.54, "rev-vdW-DF2": 0.99, "RPBE": 1.76}, "agreement": "The slab's 3 methods with dispersion agree on the sign, and span 0.55 eV, or 40% of r²SCAN+rVV10's value. RPBE, without dispersion, has the same sign as r²SCAN+rVV10."}, {"quantity": "desorption energy of what leaves", "definition": "The energy of the products apart less that of the path's end. It includes the surface's relaxation afterwards, and no barrier to it was searched for.", "eV": {"r²SCAN+rVV10": -0.2, "HSE06-D3(BJ)": -0.26, "rev-vdW-DF2": -0.28, "RPBE": -0.54}, "agreement": "The slab's 3 methods with dispersion agree on the sign, and span 0.08 eV, or 40% of r²SCAN+rVV10's value. RPBE, without dispersion, has the same sign as r²SCAN+rVV10.", "zero_point_term_to_add_eV": {"r²SCAN+rVV10": -0.05}}], "rate_constants": {"about": "log₁₀ of rates in s⁻¹ over one saddle at one site, by harmonic transition-state theory. Each takes its method's energies, and r²SCAN+rVV10's quantum vibrations of the atoms that the zero-point terms cover, with those under 50 cm⁻¹ raised to that. The spread is that of the methods with dispersion. It isn't the whole error, since tunnelling, other paths, anharmonic motion and the other atoms' entropy are left out. None is given where a barrier is too low for the theory, or from a molecule that the method binds by under 3kT. They haven't been checked against measurements, and aren't rates of growth or etching.", "tables": [{"of": "From the adsorbed complex over the saddle. The molecule can desorb instead, so this doesn't rank gases by how readily they react.", "rates": [{"celsius": 150, "log10_per_second": {"r²SCAN+rVV10": -7.8, "HSE06-D3(BJ)": -10.2, "rev-vdW-DF2": -5.1, "RPBE": null}, "spread_in_decades": 5.1}, {"celsius": 250, "log10_per_second": {"r²SCAN+rVV10": -3.8, "HSE06-D3(BJ)": -5.8, "rev-vdW-DF2": -1.7, "RPBE": null}, "spread_in_decades": 4.1}, {"celsius": 350, "log10_per_second": {"r²SCAN+rVV10": -1.1, "HSE06-D3(BJ)": -2.7, "rev-vdW-DF2": 0.7, "RPBE": null}, "spread_in_decades": 3.4}]}]}, "notes": ["HSE06-D3(BJ)'s values are less sure, since the program warned of the saddle, the path's end and the surface after the step (changed order, lower energy magnetic state).", "rev-vdW-DF2's values are less sure, since the program warned of the surface before the step, the saddle, the path's end, the adsorbed complex and the surface after the step (lower energy magnetic state, changed order, unconfirmed state).", "RPBE's values are less sure, since the program warned of the surface before the step, the saddle, the path's end, the adsorbed complex and the surface after the step (lower energy magnetic state, changed order, unconfirmed state).", "In 5 of the slabs the program warned of a lower magnetic state than the order that is kept."], "states": {"about": "All of these are r²SCAN+rVV10's, unless a key names another method. An atom's number is its place in the cell, and a bonded neighbour is any atom within about 1.3 times the sum of the covalent radii, which at a saddle can be a mere contact. Energies count from the surface before the step, with any arriving gas far away. An imaginary wavenumber is from DFT's curvature along a direction that the optimiser's model gave, so its size is a lower limit. Stiff vibrations are the harmonic ones above 1300 cm⁻¹, of the atoms around the reacting bonds alone. Atoms' moments are Hirshfeld's. A slab's gap and edges are those of the whole thin slab at its k-points, surface states and underside included, so they aren't the material's own. Where a molecule has no bound empty level, its LUMO is a state of its box. The dipole is the whole cell's, and is positive where its positive end is on top.", "in_order": [{"state": "the surface before the step", "is": "a minimum", "lengths_Å": {"Cl81–Cu22": 2.28, "Cl81–Cu25": 2.28}, "bonded_neighbours_Å": {"Cu22": "Cl46 2.28, Cl54 2.28, Cl81 2.28, Cl73 2.28", "Cu25": "Cl62 2.28, Cl54 2.28, Cl81 2.28, Cl87 2.28", "Cl81": "Cu22 2.28, Cu25 2.28"}, "bader_charges_e": {"Cu22": 1.01, "Cu25": 1.01, "Cl81": -0.51}, "moments_muB": {"cell": 30.0, "Cu22": 0.58}, "gap_eV": {"r²SCAN+rVV10": 0.87, "HSE06-D3(BJ)": 2.53}, "band_edges_from_the_vacuum_eV": {"r²SCAN+rVV10": {"highest_filled": -7.12, "lowest_empty": -6.25}, "HSE06-D3(BJ)": {"highest_filled": -7.99, "lowest_empty": -5.45}}, "dipole_e_Å": 0.0}, {"state": "the arriving gas", "is": "a molecule of C₅H₈O₂", "lengths_Å": {"H91–O98": 1.03}, "stiff_vibrations_per_cm": [1336, 1555, 1634, 2607], "bonded_neighbours_Å": {"H91": "O98 1.03", "O92": "C93 1.25", "O98": "H91 1.03, C96 1.31"}, "bader_charges_e": {"H91": 0.64, "O92": -1.2, "O98": -1.2}, "homo_lumo_gap_eV": {"r²SCAN+rVV10": 4.08, "HSE06-D3(BJ)": 4.96}}, {"state": "the adsorbed complex", "is": "a minimum off the path, the lowest that was found with the gas whole, which may lie at another site", "energy_eV": -0.46, "lengths_Å": {"H91–O98": 1.03, "C93–Cl63": 3.14, "C95–Cl63": 3.36}, "stiff_vibrations_per_cm": [1338, 1524, 1629, 2522], "bonded_neighbours_Å": {"Cl63": "Cu10 2.27, Cu14 2.28", "H91": "O98 1.03", "C93": "O92 1.25, C95 1.43, C94 1.50", "C95": "H102 1.08, C96 1.38, C93 1.43", "O98": "H91 1.03, C96 1.31"}, "bader_charges_e": {"Cl63": -0.51, "H91": 0.65, "C93": 0.92, "C95": -0.05, "O98": -1.19, "sum over the atoms from the gas": 0.09}, "moments_muB": {"cell": 30.0, "Cu22": 0.57}, "gap_eV": {"r²SCAN+rVV10": 0.29, "HSE06-D3(BJ)": 1.23}, "dipole_e_Å": 0.23}, {"state": "the path's start", "is": "a minimum", "energy_eV": 0.5, "lengths_Å": {"O92–Cu22": 1.91, "H91–Cl81": 2.89, "H91–O98": 0.97, "Cl81–Cu22": 2.22, "Cl81–Cu25": 2.34}, "other_bonds_since_the_reactants": "Cu22–Cl55 formed, and Cu22–Cl46 and Cu22–Cl54 parted"}, {"state": "the saddle", "is": "a saddle", "energy_eV": 1.4, "lengths_Å": {"O92–Cu22": 1.91, "H91–Cl81": 1.4, "H91–O98": 1.46, "Cl81–Cu22": 2.44, "Cl81–Cu25": 3.12}, "angles_deg": {"Cl81–Cu22–O92": 162, "O98–H91–Cl81": 136, "Cu22–Cl81–H91": 66, "Cu25–Cl81–H91": 165}, "imaginary_wavenumber_per_cm": 191, "stiff_vibrations_per_cm": [1338, 1511, 1704], "bonded_neighbours_Å": {"Cu22": "O92 1.91, O98 1.95, Cl55 2.28, Cl81 2.44, Cl73 2.50", "Cu25": "Cl54 2.15, Cl87 2.23, Cl62 2.26, Cl84 2.50", "Cl81": "H91 1.40, Cu22 2.44", "H91": "Cl81 1.40", "O92": "C93 1.27, Cu22 1.91", "O98": "C96 1.30, Cu22 1.95"}, "bader_charges_e": {"Cu22": 1.12, "Cu25": 0.99, "Cl81": -0.46, "H91": 0.47, "O92": -1.14, "O98": -1.18}, "moments_muB": {"cell": 30.0, "Cu22": 0.61}, "gap_eV": {"r²SCAN+rVV10": 0.53, "HSE06-D3(BJ)": 2.13}, "dipole_e_Å": 1.09, "other_bonds_since_the_reactants": "Cu6–Cl46 and Cu22–Cl55 formed, and Cu22–Cl46 and Cu22–Cl54 parted"}, {"state": "the path's end", "is": "a minimum", "energy_eV": 1.36, "lengths_Å": {"O92–Cu22": 1.9, "H91–Cl81": 1.3, "H91–O98": 2.09, "Cl81–Cu22": 2.46, "Cl81–Cu25": 3.19}, "stiff_vibrations_per_cm": [1381, 1517, 2755], "bonded_neighbours_Å": {"Cu22": "O92 1.90, O98 1.91, Cl55 2.32, Cl81 2.46, Cl73 2.51", "Cu25": "Cl54 2.15, Cl87 2.24, Cl62 2.25, Cl84 2.47", "Cl81": "H91 1.30, Cu22 2.46", "H91": "Cl81 1.30", "O92": "C93 1.27, Cu22 1.90", "O98": "C96 1.28, Cu22 1.91"}, "bader_charges_e": {"Cu22": 1.12, "Cu25": 0.98, "Cl81": -0.3, "H91": 0.37, "O92": -1.14, "O98": -1.17}, "moments_muB": {"cell": 30.0, "Cu22": 0.6}, "gap_eV": {"r²SCAN+rVV10": 0.48, "HSE06-D3(BJ)": 1.81}, "dipole_e_Å": 0.99, "other_bonds_since_the_reactants": "Cu6–Cl46, Cu22–Cl55 and Cu22–O98 formed, and Cu22–Cl46 and Cu22–Cl54 parted"}, {"state": "the surface after the step", "is": "a minimum", "lengths_Å": {"O92–Cu22": 1.88}, "stiff_vibrations_per_cm": [1348, 1539], "bonded_neighbours_Å": {"Cu22": "O92 1.88, O98 2.02, Cl54 2.27, Cl73 2.39, Cl55 2.46", "Cu25": "O98 2.10, Cl87 2.22, Cl54 2.23, Cl62 2.35", "O92": "C93 1.26, Cu22 1.88", "O98": "C96 1.30, Cu22 2.02, Cu25 2.10"}, "bader_charges_e": {"Cu22": 1.12, "Cu25": 1.05, "O92": -1.15, "O98": -1.2}, "moments_muB": {"cell": 30.0, "Cu22": 0.63}, "gap_eV": {"r²SCAN+rVV10": 0.64, "HSE06-D3(BJ)": 2.33}, "band_edges_from_the_vacuum_eV": {"r²SCAN+rVV10": {"highest_filled": -5.93, "lowest_empty": -5.29}, "HSE06-D3(BJ)": {"highest_filled": -6.81, "lowest_empty": -4.48}}, "dipole_e_Å": 1.11, "other_bonds_since_the_reactants": "Cu22–O98 and Cu25–O98 formed, and Cu22–Cl46 parted"}, {"state": "the leaving gas", "is": "a molecule of HCl", "lengths_Å": {"H91–Cl81": 1.28}, "stiff_vibrations_per_cm": [2971], "bonded_neighbours_Å": {"Cl81": "H91 1.28", "H91": "Cl81 1.28"}, "bader_charges_e": {"Cl81": -0.29, "H91": 0.29}, "homo_lumo_gap_eV": {"r²SCAN+rVV10": 7.77, "HSE06-D3(BJ)": 8.29}}]}, "structures": {"about": "Positions in Å of the reacting groups and the atoms that hold them, with the vacuum along +z. The minima and saddles are r²SCAN+rVV10's. The slab is periodic in its plane, so two bonded atoms may be printed a cell apart.", "the path's start": "Cu22 6.20 7.97 15.25; Cu25 3.81 5.44 13.12; Cl54 5.44 6.09 11.79; Cl55 7.77 6.33 14.57; Cl62 3.31 3.65 11.76; Cl73 6.12 10.03 14.29; Cl81 4.22 7.16 14.65; Cl84 1.79 7.04 11.79; Cl87 2.12 4.68 14.47; H91 3.86 9.31 16.54; O92 7.48 8.48 16.57; C93 7.61 9.52 17.28; C94 9.00 9.82 17.75; C95 6.58 10.44 17.63; C96 5.25 10.33 17.40; C97 4.26 11.39 17.71; O98 4.76 9.19 16.88; H99 9.62 8.93 17.69; H100 9.00 10.25 18.75; H101 9.41 10.57 17.06; H102 6.91 11.35 18.13; H103 3.81 11.74 16.78; H104 4.73 12.23 18.20; H105 3.46 10.99 18.33", "the saddle": "Cu22 6.52 7.91 15.81; Cu25 3.52 5.42 12.77; Cl54 5.32 6.26 11.93; Cl55 7.80 6.39 14.69; Cl62 3.31 3.50 11.62; Cl73 6.21 9.92 14.37; Cl81 4.26 7.15 15.26; Cl84 1.87 7.04 11.82; Cl87 2.09 4.68 14.32; H91 4.30 8.12 16.26; O92 8.03 8.56 16.77; C93 8.01 9.66 17.40; C94 9.36 10.24 17.72; C95 6.86 10.38 17.78; C96 5.57 9.91 17.62; C97 4.38 10.70 18.02; O98 5.32 8.74 17.10; H99 10.09 9.44 17.83; H100 9.33 10.87 18.60; H101 9.67 10.84 16.86; H102 6.99 11.34 18.25; H103 3.87 11.05 17.11; H104 4.65 11.57 18.62; H105 3.67 10.08 18.56", "the path's end": "Cu22 6.54 7.97 15.93; Cu25 3.47 5.43 12.70; Cl54 5.30 6.25 11.93; Cl55 7.77 6.42 14.70; Cl62 3.32 3.47 11.62; Cl73 6.21 9.90 14.36; Cl81 4.36 7.00 15.34; Cl84 1.84 7.04 11.79; Cl87 2.07 4.69 14.28; H91 3.91 8.03 15.98; O92 8.12 8.52 16.82; C93 8.20 9.63 17.45; C94 9.59 10.10 17.73; C95 7.11 10.41 17.85; C96 5.78 10.02 17.69; C97 4.67 10.90 18.17; O98 5.41 8.93 17.13; H99 10.27 9.25 17.83; H100 9.63 10.73 18.62; H101 9.92 10.69 16.87; H102 7.31 11.34 18.35; H103 4.16 11.31 17.29; H104 5.03 11.71 18.79; H105 3.94 10.30 18.72"}, "notes_on_the_results": {"doubts": ["The path's start lies 0.96 eV above the adsorbed complex. No path up to it was converged, so a higher saddle may lie there.", "What leaves is still bonded at the path's end (Cu22–Cl81), yet its leaving costs little or nothing. The surface's rearrangement afterwards probably hides that cost, so the desorption energy and the largest rise may be far too low.", "By the saddle, Cu6–Cl46 formed too. The equation doesn't show that, and the energies include it.", "Another proposed path, which might be lower, came to nothing in DFT. The path has a hump, at which no saddle was found.", "The highest saddle lies 0.8 eV above the top of the potential's best path. Either the potential is that far off here, or DFT has lost a lower route.", "At the path's start Cu22 has already lost Cl46 and Cl54. That opening's saddle wasn't sought, and may be the higher one.", "DFT also converged a saddle 0.71 eV lower, on a proposed path that the kept run didn't follow. That may belong to only a part of the step or lead to a poorer product, or the barrier may be that much lower."]}, "run_times": ["search for a molecule's low forms with the learned potential OrbMol-v2, 2 runs (2 to 15 atoms): 9 to 105 s each on 8 vCPUs (AMD EPYC).", "search for the step's paths with the learned potential PET-MAD and D3(BJ), 2 runs (105 atoms): 6,073 to 7,857 s each on 16 vCPUs (AMD EPYC).", "r²SCAN+rVV10 relaxation, with the learned potential PET-MAD choosing the steps, 14 runs (90 to 105 atoms): 189 to 1,350 s each on 16 vCPUs (AMD EPYC, AMD EPYC 9755, Intel Xeon, Intel Xeon 6975P-C).", "r²SCAN+rVV10 single point, with a search for lower electronic states, 17 runs (90 to 105 atoms): 126 to 433 s each on 16 vCPUs (AMD EPYC, AMD EPYC 9755, Intel Xeon, Intel Xeon 6975P-C).", "r²SCAN+rVV10 relaxation of a molecule in the DFT code, with the learned potential PET-MAD choosing the steps, 4 runs (2 to 15 atoms): 15 to 43 s each on 8 vCPUs (AMD EPYC, AMD EPYC 9755, Intel Xeon).", "r²SCAN+rVV10 single point of a molecule in the DFT code, with a search for lower electronic states, 6 runs (2 to 15 atoms): 13 to 48 s each on 8 vCPUs (AMD EPYC, AMD EPYC 9755).", "r²SCAN+rVV10 search for saddles and their ends in the DFT code, with the learned potential PET-MAD choosing the steps, 2 runs (105 atoms): 21,159 to 39,789 s each on 16 vCPUs (Intel Xeon, Intel Xeon 6975P-C).", "search for the lowest product with the learned potential PET-MAD and D3(BJ) (105 atoms): 362 s on 16 vCPUs (AMD EPYC).", "rev-vdW-DF2 single point of a molecule in the DFT code, with a search for lower electronic states, 5 runs (2 to 15 atoms): 12 to 30 s each on 8 vCPUs (AMD EPYC, AMD EPYC 9755).", "RPBE single point of a molecule in the DFT code, with a search for lower electronic states, 5 runs (2 to 15 atoms): 9 to 18 s each on 8 vCPUs (AMD EPYC, AMD EPYC 9755).", "HSE06-D3(BJ) single point of a molecule in the DFT code, with a search for lower electronic states, 4 runs (2 to 15 atoms): 10 to 35 s each on 8 vCPUs (AMD EPYC, AMD EPYC 9755).", "rev-vdW-DF2 single point, with a search for lower electronic states, 5 runs (90 to 105 atoms): 92 to 816 s each on 16 vCPUs (AMD EPYC, AMD EPYC 9755, Intel Xeon, Intel Xeon Platinum 8488C).", "RPBE single point, with a search for lower electronic states, 5 runs (90 to 105 atoms): 75 to 119 s each on 16 vCPUs (AMD EPYC, Intel Xeon).", "HSE06-D3(BJ) single point, with a search for lower electronic states, 3 runs (90 to 105 atoms): 17 to 33 s each on one H100.", "r²SCAN+rVV10 force constants by finite differences in the DFT code, 8 runs (90 to 105 atoms): 1,201 to 4,433 s each on 16 vCPUs (AMD EPYC, AMD EPYC 9755, Intel Xeon, Intel Xeon 6975P-C, Intel Xeon Platinum 8488C).", "r²SCAN+rVV10 force constants by finite differences in the DFT code, 4 runs (2 to 15 atoms): 23 to 125 s each on 8 vCPUs (AMD EPYC, AMD EPYC 9755).", "rev-vdW-DF2 single points on 4 structures in the DFT code, with a search for lower electronic states (105 atoms): 3,546 s on 16 vCPUs (AMD EPYC 9755).", "RPBE single points on 4 structures in the DFT code, with a search for lower electronic states (105 atoms): 1,288 s on 16 vCPUs (AMD EPYC 9755).", "HSE06-D3(BJ) single points on 4 structures in the DFT code, with a search for lower electronic states (105 atoms): 140 s on one H100.", "search for bound states with the learned potential PET-MAD and D3(BJ) (105 atoms): 207 s on 16 vCPUs (Intel Xeon).", "HSE06-D3(BJ) single point, with a search for lower electronic states, 2 runs (90 to 103 atoms): 19 to 29 s each on one H200.", "search for low forms with the learned potential PET-MAD and D3(BJ) (103 atoms): 1,034 s on 16 vCPUs (Intel Xeon).", "anneals by molecular dynamics, and relaxations with a learned potential, and not DFT (103 atoms): 100 s on one shared H100.", "r²SCAN+rVV10 relaxation of a molecule in the DFT code, with the learned potential OrbMol-v2 choosing the steps, 2 runs (2 to 15 atoms): 13 to 28 s each on 16 vCPUs (AMD EPYC).", "HSE06-D3(BJ) single point of a molecule in the DFT code, with a search for lower electronic states (15 atoms): 13 s on one H200.", "ωB97M-V single point of a molecule in the DFT code, with a search for lower electronic states (15 atoms): 21 s on one H200.", "ωB97M-V single point of a molecule in the DFT code, with a search for lower electronic states (2 atoms): 60 s on 8 vCPUs (AMD EPYC)."]}